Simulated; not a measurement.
{"formula": "Co(C4H6N8)(N3)2", "space_group": "P-1", "property": "relaxed structure and formation energy", "method": {"name": "r²SCAN+rVV10", "program": "dft", "known_error": "On molecular and organic crystals with hydrogen in our tests, none with a Hubbard U, it put 14 formation energies 0.1 eV per atom below their measured enthalpies, and made volumes 5% too small, on average. Its competing phases and elements may have used one too. Put on one zero, their energies agreed within 0.13 meV per atom in nine of ten, but about one magnetic run in fifty ended in another state."}, "notes": ["The hull is built from a list of measured and predicted phases of these elements, in the same method. Most of those were relaxed by a learned potential and then loosely by DFT, which in a few left the potential's cell as it was.", "In our tests the cohesive energies of 22 transition metals missed by 0.4 eV per atom on average, and a compound carries its elements' errors in proportion.", "The formation energy leaves out zero-point energy, which matters with so much hydrogen.", "An organic compound can lie far above the hull and still keep, since its bonds change only over high barriers.", "A label such as C1 counts that element's sites, in the structure's order.", "The formation energy is relative to ferromagnetic fcc Co (lower in r²SCAN+rVV10 than its usual form), graphite, N₂ molecules and H₂ molecules.", "r²SCAN makes azides too stable beside N₂. In our tests without dispersion, 11 metal azides all came out below their measured formation enthalpies (Gray and Waddington, 1956, Proc. R. Soc. Lond. A 235, 106), by 0.5 to 1.1 eV for each N₃ group. So an azide can seem stable though the real one would release energy by giving off N₂.", "Its gap is called direct or indirect in the zone of the magnetic cell, which is twice as large as the crystal's primitive cell and folds its bands.", "Without a U, the gap in r²SCAN+rVV10 of a compound with moments on an open d shell can be several times too narrow.", "r²SCAN+rVV10 can choose the wrong magnetic order, or give one to a crystal that really has none."], "values": {"formation_energy_eV_per_atom": 0.216, "energy_above_hull_meV_per_atom": 369, "cohesive_energy_eV_per_atom": 4.46, "band_gap_eV": 1.29, "gap_is_direct": false, "least_direct_gap_eV": 1.32, "density_g_per_cm3": 2.07, "volume_Å3_per_atom": 9.93, "magnetic_order": "antiferromagnetic", "kind_of_order_is_decided_in_this_method": true, "net_moment_μB_per_formula_unit": 0.0, "dimensions_of_bonding": 2, "is_polar": false, "nearest_neighbours_Å": {"C–H": 1.08, "N–N": 1.17, "C–N": 1.32, "Co–N": 2.09}, "neighbours": {"Co": "6 N (2 at 2.09, 2 at 2.12 and 2 at 2.13 Å) [CoN₆ octahedron]", "C1": "2 H at 1.09 Å (110° apart), 1 N at 1.45 Å and 1 C at 1.52 Å (N–C–C 109°)", "C2": "1 H at 1.08 Å and 2 N at 1.32 and 1.33 Å (N–C–N 108°)", "N1": "2 C at 1.33 and 1.45 Å and 1 N at 1.35 Å", "N2": "1 C at 1.32 Å, 1 N at 1.35 Å (C–N–N 107°) and 1 Co at 2.09 Å", "N3 and N5": "1 N at 1.17 to 1.18 Å and 1 Co at 2.12 to 2.13 Å (N–N–Co 122 to 137°)", "N4 and N6": "2 N at 1.29 to 1.35 Å (107 to 110° apart)", "N7": "2 N at 1.17 and 1.18 Å (177° apart)", "H1, H2 and H3": "1 C at 1.08 to 1.09 Å"}, "lowest_mixture_of_other_formulas": [{"formula": "C3H6N6", "space_group": "P2_1/c", "share_of_atoms": 0.6, "formation_energy_eV_per_atom": -0.23}, {"formula": "N2", "space_group": "P4_2/mnm", "share_of_atoms": 0.32, "formation_energy_eV_per_atom": -0.047, "structure_is_from": "the Materials Project"}, {"formula": "C", "share_of_atoms": 0.04}, {"formula": "Co", "share_of_atoms": 0.04}], "energy_above_that_mixture_meV_per_atom": 369}, "measured": ["Measured at an unlisted temperature: a = 5.302 Å, b = 6.122 Å, c = 8.621 Å, α = 71.81°, β = 87.82° and γ = 81.95° (Inorganic Chemistry, 2008; COD 4305587). The relaxed volume is 5.7% smaller. In the measured cell, the relaxed fractional coordinates put every atom but H within 0.12 Å of its measured place, and every H within 0.22 Å. A measured place of H is often rough, above all where it was found with X-rays, which hardly see H and put it too near the atom that it is bonded to.", "Measured: volume 10.53 Å³/atom (293 K, diffraction)."], "structure": {"cell": {"a": 5.238, "b": 5.933, "c": 8.521, "alpha": 70.73, "beta": 89.6, "gamma": 83.48}, "sites": [["Co", "1a", 0, 0, 0], ["C", "2i", 0.069, 0.3762, 0.5089], ["C", "2i", 0.0856, 0.2375, 0.2589], ["N", "2i", 0.0323, 0.7094, 0.6165], ["N", "2i", 0.0853, 0.8356, 0.8206], ["N", "2i", 0.2704, 0.2469, 0.8979], ["N", "2i", 0.2805, 0.7467, 0.6204], ["N", "2i", 0.292, 0.7667, 0.1642], ["N", "2i", 0.3096, 0.8221, 0.7439], ["N", "2i", 0.4892, 0.2354, 0.8692], ["H", "2i", 0.0376, 0.2512, 0.6314], ["H", "2i", 0.2742, 0.3823, 0.4891], ["H", "2i", 0.2866, 0.2457, 0.2315]], "relaxed_in": "r²SCAN+rVV10", "before_relaxation": {"source": "a measured one from the Crystallography Open Database", "space_group": "P-1", "cell": {"a": 5.302, "b": 6.122, "c": 8.621, "alpha": 71.81, "beta": 87.82, "gamma": 81.95}, "sites": [["Co", "1a", 0, 0, 0], ["C", "2i", 0.0726, 0.3842, 0.5042], ["C", "2i", 0.086, 0.2404, 0.2589], ["N", "2i", 0.0274, 0.7042, 0.6169], ["N", "2i", 0.0787, 0.8359, 0.815], ["N", "2i", 0.265, 0.2404, 0.8977], ["N", "2i", 0.2715, 0.7441, 0.613], ["N", "2i", 0.2963, 0.7664, 0.1529], ["N", "2i", 0.2999, 0.8239, 0.7323], ["N", "2i", 0.4841, 0.232, 0.8749], ["H", "2i", 0.0577, 0.276, 0.6126], ["H", "2i", 0.2515, 0.399, 0.4835], ["H", "2i", 0.2548, 0.2534, 0.2285]]}}, "notes_on_the_results": {"notes": ["DFT reaches this structure both by itself and after a learned potential has taken the relaxation's first steps. No distortion of lower symmetry was looked for, except any that an order of spins or orbitals brings, so the crystal may be unstable against one.", "Its volume ends 6% smaller than in the measured structure from which it began. The calculation leaves out thermal and zero-point expansion.", "The strongest bonds, judged by their lengths, form layers, and the shortest contact between those is N–H at 2.43 Å. Between atoms other than H it is N–N at 3.12 Å."]}, "run_times": {"relaxation_and_ground_state": ["The learned potential PET-OMat, first guess at the structure, which DFT may not use (25 atoms): 16 s on 4 vCPUs (AMD EPYC).", "r²SCAN+rVV10 single point, 49 runs: from 6 s (25 atoms, 48 k-points, light settings) to 43 s (50 atoms, 96 k-points, spin-polarised, light settings) on 16 vCPUs, summing to 16 min.", "r²SCAN+rVV10 relaxation, 18 runs: from 17 s (25 atoms, 48 k-points, spin-polarised, 2 steps) to 3.1 min (50 atoms, 48 k-points, spin-polarised, 18 steps) on 16 vCPUs (AMD EPYC), summing to 16 min.", "r²SCAN+rVV10 single point with band energies, 2 runs (50 atoms, 80 k-points, spin-polarised): 59 s (bands at 75 k-points) and 95 s (bands at 107 k-points) on 16 vCPUs (AMD EPYC).", "Together these used 9.4 vCPU-hours."]}}